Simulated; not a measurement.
{"formula": "PbZrBr6", "space_group": "C2/m", "property": "spin–orbit splittings at the band edges", "method": {"name": "r²SCAN with spin–orbit coupling", "program": "dft", "known_error": "In our tests on 11 semiconductors with no atom heavier than tellurium, r²SCAN's split-off energies were typically 5% under the measured ones (in Carrier and Wei, arXiv:cond-mat/0403409), while its gaps are usually too narrow, and its spin splittings have had only one test against measurement (Sakano et al., arXiv:1205.3005)."}, "notes": ["The bands, and so the gap, were made self-consistent with spin–orbit coupling, with no atom moved.", "The crystal has an inversion, which with time reversal keeps every level twofold, so no band's spins are split.", "Coordinates of k are in the reciprocal axes of the conventional cell.", "The remaining notes are on the crystal's structure and ground state.", "The gap of a halide in r²SCAN+rVV10 is typically 25 to 35% too narrow, by our tests.", "With spin–orbit coupling a gap in r²SCAN+rVV10 is usually too narrow, so it needn't be nearer the real one than the gap without."], "structure": {"cell": {"a": 7.067, "b": 11.416, "c": 6.908, "beta": 106.78}, "sites": [["Pb", "2a", 0, 0, 0], ["Zr", "2d", 0, 0.5, 0.5], ["Br", "4i", 0.2485, 0, 0.7128], ["Br", "8j", 0.2079, 0.3346, 0.735]], "relaxed_in": "r²SCAN+rVV10", "starting_structure": "a calculated one from the Alexandria database"}, "values": {"r²SCAN_gap_without_the_coupling_eV": 2.69, "r²SCAN_gap_with_the_coupling_eV": 2.5, "valence_top_at": "zone-boundary point k = (0.5, 0.5, 0)", "conduction_bottom_at": "zone-boundary point k = (0.5, 0.5, 0)", "valence_spin_splitting_meV": 0, "valence_spin_splitting_coefficient_α_eV_Å": 0, "conduction_spin_splitting_meV": 0, "conduction_spin_splitting_coefficient_α_eV_Å": 0}, "ground_state": {"method": "r²SCAN+rVV10", "program": "dft", "energy_above_hull_meV_per_atom": 33, "magnetic_order": "none"}, "notes_on_the_results": {"notes": ["Without the coupling, neither edge is a threefold level that lies clear of the other bands, so no split-off energy is given."]}, "run_times": {"this_property": ["r²SCAN single point, 2 runs (8 atoms): 9 s (32 k-points) and 11 s (160 k-points) on 4 vCPUs (Intel Xeon).", "r²SCAN single point with band energies, 2 runs (8 atoms, 32 k-points): 9 s (bands at 65 k-points) and 11 s (bands at 36 k-points) on 4 vCPUs (Intel Xeon).", "r²SCAN+SOC single point with band energies (8 atoms, 32 k-points, with a search for the band edges over many further k-points): 11 s on 16 vCPUs (Intel Xeon).", "Together these used 5.6 vCPU-minutes."]}}